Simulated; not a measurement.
{"formula": "C13H21NO2", "space_group": "P-1", "property": "orbital make-up of the electronic states", "method": {"name": "r²SCAN+rVV10, with Löwdin's projections of the states", "program": "our DFT code", "known_error": "In our tests on 61 crystals, our DFT code and VASP agreed within 0.05 eV on a centre and 1 point on a share nine times in ten, but another choice of orbitals often changes a share by 10 to 60% of itself, and typically moves a centre by 0.1 eV, or by 0.3 for an early metal's d and 0.7 for a metal's p."}, "notes": ["Our DFT code projects the states on free atoms' orbitals, made orthogonal by Löwdin's method, and our own script averages over energy, so counts and shares are approximate.", "A shell's centre is the mean energy of the middle 80% of its filled states, over all its element's atoms, and its marks are the means around their 10% and 90% points. Its count includes its share of the bonds, so a formally empty shell has one too.", "What a shell has below the lowest energy that is counted, as in the 2s bands of N, O and F, is left out, so its count can be short.", "Energies are from the valence-band top, and states are counted down to −12 eV. A shell may have gaps between its marks, so its centre is a mean and needn't be a level. Weight in a distant band can pull a mark far out, and the centre too.", "The shares of the highest filled and the lowest empty state are means over any states that are degenerate with them. Those within 0.3 eV can differ, since a flatter band nearby can outweigh that state.", "The rest of the states lies in shells that aren't named, such as most elements' outer s, or in no orbital, as between the atoms.", "The remaining notes are on the crystal's structure and ground state.", "In a crystal of molecules, the gap in r²SCAN+rVV10 was typically 35 to 45% narrower than by G₀W₀ in our tests."], "structure": {"cell": {"a": 5.686, "b": 7.427, "c": 14.694, "alpha": 96.86, "beta": 90.53, "gamma": 103.53}, "sites": [["C", "2i", 0.0028, 0.4519, 0.1411], ["C", "2i", 0.0581, 0.9848, 0.6318], ["C", "2i", 0.0522, 0.5331, 0.7571], ["C", "2i", 0.0752, 0.0106, 0.187], ["C", "2i", 0.1258, 0.5877, 0.404], ["C", "2i", 0.1584, 0.0814, 0.7936], ["C", "2i", 0.1648, 0.5833, 0.3016], ["C", "2i", 0.2069, 0.666, 0.9198], ["C", "2i", 0.2231, 0.0768, 0.702], ["C", "2i", 0.1754, 0.1059, 0.3481], ["C", "2i", 0.241, 0.1043, 0.2572], ["C", "2i", 0.3449, 0.1893, 0.8657], ["C", "2i", 0.3469, 0.697, 0.4626], ["H", "2i", 0.0299, 0.3527, 0.5789], ["H", "2i", 0.1133, 0.9826, 0.5613], ["H", "2i", 0.0461, 0.5916, 0.1189], ["H", "2i", 0.077, 0.4442, 0.4206], ["H", "2i", 0.1027, 0.6733, 0.7361], ["H", "2i", 0.132, 0.01, 0.1169], ["H", "2i", 0.1136, 0.1984, 0.9778], ["H", "2i", 0.1634, 0.3966, 0.1296], ["H", "2i", 0.2086, 0.4721, 0.7455], ["H", "2i", 0.206, 0.726, 0.2834], ["H", "2i", 0.2501, 0.02, 0.9689], ["H", "2i", 0.316, 0.6922, 0.5357], ["H", "2i", 0.3237, 0.5269, 0.2849], ["H", "2i", 0.304, 0.1789, 0.4028], ["H", "2i", 0.4048, 0.1464, 0.6859], ["H", "2i", 0.3795, 0.3393, 0.8614], ["H", "2i", 0.3931, 0.8439, 0.4511], ["H", "2i", 0.4091, 0.2379, 1.0097], ["H", "2i", 0.4204, 0.1774, 0.24], ["H", "2i", 0.5047, 0.6399, 0.4461], ["H", "2i", 0.5169, 0.1495, 0.8553], ["O", "2i", 0.1649, 0.7817, 0.9854], ["O", "2i", 0.416, 0.645, 0.9037], ["N", "2i", 0.2747, 0.1597, 0.9603]], "relaxed_in": "r²SCAN+rVV10", "starting_structure": "a measured one from the Crystallography Open Database"}, "values": {"filled_shells": {"C 2p": {"electrons_per_atom": 2.9, "centre_eV": -4.21, "lower_mark_eV": -8.6, "upper_mark_eV": -1.1}, "H 1s": {"electrons_per_atom": 0.7, "centre_eV": -5.01, "lower_mark_eV": -9.9, "upper_mark_eV": -1.9}, "O 2p": {"electrons_per_atom": 4.7, "centre_eV": -2.44, "lower_mark_eV": -6.6, "upper_mark_eV": -0.2}, "N 2p": {"electrons_per_atom": 4.0, "centre_eV": -6.76, "lower_mark_eV": -9.4, "upper_mark_eV": -3.1}}, "shares_within_0.3_eV_of_the_valence_band_top_percent": {"O 2p": 66, "C 2p": 25, "N 2p": 4, "H 1s": 3, "the rest": 2}, "shares_within_0.3_eV_of_the_conduction_band_bottom_percent": {"C 2p": 88, "H 1s": 4, "the rest": 7}, "shares_of_the_highest_filled_state_percent": {"O 2p": 67, "C 2p": 24, "N 2p": 5, "H 1s": 3, "the rest": 1}, "shares_of_the_lowest_empty_state_percent": {"C 2p": 89, "H 1s": 2, "O 2p": 1, "the rest": 8}}, "ground_state": {"method": "r²SCAN+rVV10", "program": "our DFT code", "energy_above_hull_meV_per_atom": 86, "magnetic_order": "none"}, "notes_on_the_results": {"notes": ["The remaining notes are on the crystal's structure and ground state.", "Its volume ends 7% smaller than in the measured structure from which it began. The calculation leaves out thermal and zero-point expansion."]}, "run_times": {"this_property": ["Our DFT code, r²SCAN+rVV10 single point with density of states (74 atoms, 60 k-points, 320-point k-mesh for the density of states): 2.2 min on 16 vCPUs (AMD EPYC)."]}}